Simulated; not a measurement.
{"formula": "LiScS2", "space_group": "R-3m", "property": "surface energy and band edges", "of": {"face": "(1 0 -1 1)", "termination": "half a plane of Li, with S at 0.78 Å beneath it as cut"}, "method": {"name": "r²SCAN on a slab, with HSE06 for the band edges that are marked so", "program": "dft", "known_error": "In our tests on ten faces, ionisation energies were on average 0.4 eV off in HSE06 and 0.8 in r²SCAN, and up to 1.1 and 1.7 too low (MgO), and seven faces' affinities 0.3 and 0.4 eV off on average, and up to 0.9 and 1.2; the surface energy is untested."}, "notes": ["The cut leaves half of one plane on each side, and a face that ends in a whole plane can have very different values.", "The cut breaks 13.2 Li–S (2.65 Å) and 8.8 Sc–S (2.58 Å) bonds per nm², for the two new faces together.", "The slab is bare and stoichiometric. A learned potential (PET-OMat) chose its cut and starting positions, from which r²SCAN relaxed it, with its middle held. A reconstruction may have been missed.", "The remaining notes are on the crystal's structure and ground state.", "The gap in r²SCAN is typically 20 to 30% too narrow, by our tests."], "structure": {"cell": {"a": 3.691, "c": 18.228}, "sites": [["Li", "3a", 0, 0, 0], ["Sc", "3b", 0, 0, 0.5], ["S", "6c", 0, 0, 0.2466]], "relaxed_in": "r²SCAN", "starting_structure": "a calculated one from the Materials Project", "slab": {"atoms": 56, "thickness_A": 22.0, "surface_cell": {"a": 6.44, "b": 7.38, "gamma": 73.3}}}, "values": {"surface_energy_J_per_m2": 0.73, "ionisation_energy_eV": 5.7, "electron_affinity_eV": 3.83, "ionisation_energy_hse06_eV": 6.02, "electron_affinity_hse06_eV": 3.5, "gap_at_face_eV": 1.87, "tensile_surface_stress_averaged_over_directions_N_per_m": 0.2, "outer_atoms_move_out_from_slab_middle_A": {"Li": -0.46}}, "ground_state": {"method": "r²SCAN", "program": "dft", "energy_above_hull_meV_per_atom": 0, "magnetic_order": "none"}, "run_times": {"this_property": ["The learned potential PET-OMat, first guess at the structure, which DFT may not use (4 atoms): 9 s on 4 vCPUs (AMD EPYC).", "The learned potential PET-OMat, screening and relaxations of candidate slabs, 3 runs (at most 128 atoms): from 23 s (1 face) to 2.9 min (13 faces) on 16 vCPUs (AMD EPYC), summing to 3.9 min.", "r²SCAN relaxation in a fixed cell, 6 runs (cell with vacuum): from 6 s (24 atoms, 15 k-points, 4 steps) to 17 s (56 atoms, 9 k-points, 4 steps) on 16 vCPUs (AMD EPYC), summing to 61 s.", "r²SCAN single point, 8 runs: from 9 s (4 atoms, 180 k-points) to 37 s (24 atoms, 24 k-points, cell with vacuum) on 4 vCPUs (Intel Xeon), summing to 3.0 min.", "r²SCAN single point, 4 runs (cell with vacuum): from 11 s (32 atoms, 24 k-points) to 33 s (32 atoms, 18 k-points) on 16 vCPUs, summing to 70 s.", "r²SCAN single point with band energies, 3 runs (cell with vacuum): from 16 s (32 atoms, 18 k-points, bands at 26 k-points) to 32 s (56 atoms, 12 k-points, bands at 20 k-points) on 16 vCPUs (AMD EPYC), summing to 67 s.", "r²SCAN single point with band energies (4 atoms, 108 k-points, bands at 1 k-point): 5 s on 4 vCPUs (Intel Xeon).", "HSE06 single point, 4 runs: from 4 s (4 atoms, 108 k-points) to 52 s (24 atoms, 8 k-points, cell with vacuum) on 16 vCPUs, summing to 98 s.", "Together these used 2.6 vCPU-hours.", "These runs were for 3 cuts of its faces together."]}}